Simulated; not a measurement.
{"formula": "Ti5Si4", "space_group": "P4_12_12", "property": "surface energy and work function", "of": {"face": "(1 1 0)", "termination": "half a plane of Ti, with 2 Si at 0.30 Å beneath it as cut"}, "method": {"name": "r²SCAN on a slab", "program": "dft", "known_error": "In our r²SCAN tests, work functions were 0.2 eV too low on average and up to 0.7 (37 faces of 16 crystals), and five elements' mean surface energies within 21% of measurement; compounds' are untested."}, "notes": ["The surface stress is rough: in our test on one face of a metal, it went from 0.8 to 1.9 N/m with the mesh and the thickness.", "The cut leaves half of one plane on each side, and a face that ends in a whole plane can have very different values.", "The cut breaks 26.1 Ti–Si (2.46 to 2.85 Å) and 19.1 Ti–Ti (2.83 to 3.40 Å) bonds per nm², for the two new faces together.", "The slab is bare and stoichiometric. A learned potential (PET-OMat) chose its cut and starting positions, from which r²SCAN relaxed it. A reconstruction may have been missed, and no other thickness was tried."], "structure": {"cell": {"a": 6.684, "c": 12.157}, "sites": [["Ti", "4a", 0.1713, 0.1713, 0], ["Ti", "8b", 0.0028, 0.3458, 0.2178], ["Ti", "8b", 0.0041, 0.8507, 0.1219], ["Si", "8b", 0.0453, 0.3007, 0.8131], ["Si", "8b", 0.1427, 0.7946, 0.9227]], "relaxed_in": "r²SCAN", "starting_structure": "a calculated one from the Materials Project", "slab": {"atoms": 108, "thickness_A": 14.2, "surface_cell": {"a": 9.45, "b": 12.16, "gamma": 90.0}}}, "values": {"surface_energy_J_per_m2": 2.1, "work_function_eV": 3.62, "tensile_surface_stress_averaged_over_directions_N_per_m": 1.3, "outer_atoms_move_out_from_slab_middle_A": {"Ti": -0.19}}, "ground_state": {"method": "r²SCAN", "program": "dft", "energy_above_hull_meV_per_atom": 0, "magnetic_order": "none"}, "notes_on_the_results": {"notes": ["Another cut of this face gives 2.04 J/m²."]}, "run_times": {"this_property": ["The learned potential PET-OMat, first guess at the structure, which DFT may not use (36 atoms): 11 s on 4 vCPUs (AMD EPYC).", "The learned potential PET-OMat, screening and relaxations of candidate slabs, 4 runs: from 45 s (at most 112 atoms, 1 face) to 3.9 min (at most 200 atoms, 5 faces) on 16 vCPUs, summing to 8.5 min.", "r²SCAN relaxation in a fixed cell, 5 runs (cell with vacuum, 5 steps): from 64 s (36 atoms, 36 k-points) to 3.3 min (108 atoms, 12 k-points) on 16 vCPUs (AMD EPYC), summing to 11 min.", "r²SCAN single point, 9 runs: from 53 s (36 atoms, 486 k-points) to 3.8 min (108 atoms, 30 k-points, cell with vacuum) on 16 vCPUs (AMD EPYC), summing to 19 min.", "Together these used 10 vCPU-hours.", "These runs were for 5 cuts of its faces together."]}}